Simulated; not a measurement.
{"formula": "Sc3MgRu4", "space_group": "R-3m", "property": "electric field gradients and quadrupole couplings", "method": {"name": "r²SCAN", "program": "dft", "known_error": "In our tests on 74 crystals, 83 quadrupole couplings of various elements lay typically 10% from the measured ones, and within 25% four times in five, though small ones can be far off."}, "notes": ["The gradients are for atoms at rest. Vzz is the tensor's principal value of largest size. A coupling is the size of eQVzz/h, for the isotope's tabulated quadrupole moment Q (Stone, IAEA, INDC(NDS)-0833, 2021). A site's number counts its element's sites in the structure's order."], "caution": "Some of these results are doubtful; see the notes after them.", "values": {"sites": {"Sc1": {"Vzz_1e21_V_per_m2": 0.06, "asymmetry": 0.0, "Vzz_axis": "along c (towards a neighbouring Ru)", "isotope": "45Sc", "quadrupole_coupling_size_MHz": 0.341, "highest_NQR_line_MHz": 0.073}, "Sc2": {"Vzz_1e21_V_per_m2": 0.14, "asymmetry": 0.0, "Vzz_axis": "along c (towards a neighbouring Ru)", "isotope": "45Sc", "quadrupole_coupling_size_MHz": 0.751, "highest_NQR_line_MHz": 0.161}, "Mg": {"Vzz_1e21_V_per_m2": -0.07, "asymmetry": 0.0, "isotope": "25Mg", "quadrupole_coupling_size_MHz": 0.352, "highest_NQR_line_MHz": 0.106}, "Ru1": {"Vzz_1e21_V_per_m2": 3.39, "asymmetry": 0.0, "isotope": "101Ru", "quadrupole_coupling_size_MHz": 37.7, "highest_NQR_line_MHz": 11.3}, "Ru2": {"Vzz_1e21_V_per_m2": -2.68, "asymmetry": 0.0, "isotope": "101Ru", "quadrupole_coupling_size_MHz": 29.8, "highest_NQR_line_MHz": 8.94}}}, "structure": {"cell": {"a": 4.49, "c": 21.923}, "sites": [["Sc", "3a", 0, 0, 0], ["Sc", "6c", 0, 0, 0.2479], ["Mg", "3b", 0, 0, 0.5], ["Ru", "6c", 0, 0, 0.125], ["Ru", "6c", 0, 0, 0.375]], "relaxed_in": "r²SCAN", "starting_structure": "a calculated one from the Alexandria database"}, "ground_state": {"method": "r²SCAN", "program": "dft", "energy_above_hull_meV_per_atom": 88, "magnetic_order": "none"}, "notes_on_the_results": {"notes": ["At Mg, Ru1 and Ru2, a coarser mesh of k-points may change the gradient by up to a quarter, or by 0.04 × 10²¹ V/m² where it is small."]}, "run_times": {"this_property": ["r²SCAN single point with electric field gradients (8 atoms, 2,916 k-points): 25 s on 16 vCPUs (Intel Xeon).", "r²SCAN single point with electric field gradients (8 atoms, 1,372 k-points): 33 s on 4 vCPUs (Intel Xeon).", "Together these used 8.9 vCPU-minutes."]}}